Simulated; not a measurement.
{"formula": "SrAuSn2", "space_group": "Cmcm", "property": "surface energy and work function", "of": {"face": "(1 3 1)", "termination": "Au, with Sn at 0.39 Å beneath it as cut"}, "method": {"name": "r²SCAN on a slab", "program": "dft", "known_error": "In our r²SCAN tests, work functions were 0.2 eV too low on average and up to 0.7 (37 faces of 16 crystals), and five elements' mean surface energies within 21% of measurement; compounds' are untested."}, "notes": ["The surface stress is rough: in our test on one face of a metal, it went from 0.8 to 1.9 N/m with the mesh and the thickness.", "The cut breaks 13.4 Sr–Sn (3.58 to 3.79 Å), 5.4 Au–Sn (2.82 to 2.83 Å), 5.4 Sr–Au (3.55 Å) and 4.0 Sn–Sn (2.82 to 3.30 Å) bonds per nm², for the two new faces together.", "The slab is bare and stoichiometric. A learned potential (PET-OMat) chose its cut and starting positions, from which r²SCAN relaxed it, with its middle held. A reconstruction may have been missed, and no other thickness was tried.", "The values leave out spin–orbit coupling.", "The remaining notes are on the crystal's structure and ground state.", "r²SCAN puts grey tin, the reference for Sn, about 0.1 eV per atom too far below white tin, the metal (against the real difference in Mehl et al., arXiv:2010.07168). So a metal's formation energy can be about 0.1 eV too high for each Sn atom, as our fit to measured intermetallics also finds, with a wide scatter. That changes its energy above the hull only where elemental Sn is a competing phase."], "structure": {"cell": {"a": 4.701, "b": 20.272, "c": 4.641}, "sites": [["Sr", "4c", 0, 0.1071, 0.25], ["Au", "4c", 0, 0.3286, 0.25], ["Sn", "4c", 0, 0.4605, 0.25], ["Sn", "4c", 0, 0.7505, 0.25]], "relaxed_in": "r²SCAN", "starting_structure": "a calculated one from the Materials Cloud three-dimensional crystals database, as copied in the data set Massive Atomic Diversity", "slab": {"atoms": 32, "thickness_A": 11.9, "surface_cell": {"a": 6.61, "b": 11.39, "gamma": 98.0}}}, "values": {"surface_energy_J_per_m2": 0.49, "work_function_eV": 3.72, "tensile_surface_stress_averaged_over_directions_N_per_m": 1.1, "outer_atoms_move_out_from_slab_middle_A": {"Au": -0.53}}, "ground_state": {"method": "r²SCAN", "program": "dft", "energy_above_hull_meV_per_atom": 10, "magnetic_order": "none"}, "run_times": {"this_property": ["The learned potential PET-OMat, first guess at the structure, which DFT may not use (8 atoms): 11 s on 4 vCPUs (AMD EPYC).", "The learned potential PET-OMat, screening and relaxations of candidate slabs, 3 runs (at most 112 atoms): from 42 s (1 face) to 7.2 min (14 faces) on 16 vCPUs, summing to 8.8 min.", "r²SCAN relaxation in a fixed cell, 3 runs (cell with vacuum): from 65 s (40 atoms, 16 k-points, 6 steps) to 2.2 min (48 atoms, 16 k-points, 7 steps) on 16 vCPUs (AMD EPYC), summing to 4.8 min.", "r²SCAN single point, 6 runs: from 23 s (8 atoms, 1,008 k-points) to 1.9 min (48 atoms, 36 k-points, cell with vacuum) on 16 vCPUs (AMD EPYC), summing to 5.9 min.", "Together these used 5.2 vCPU-hours.", "These runs were for 3 cuts of its faces together."]}}